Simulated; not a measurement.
{"formula": "CoIr", "space_group": "Cm", "property": "Mössbauer parameters", "of": {"nucleus": "193Ir"}, "method": {"name": "r²SCAN", "program": "dft", "known_error": "These runs use the DFT code's usual PAW data, as the ground state did."}, "notes": ["The hyperfine field rests on the calculated magnetic order, leaves out its orbital and dipolar parts, which can be as large, and isn't given as a value. It has hardly been tested at this nucleus, and may be several times off.", "Spin–orbit coupling is left out, which can move the gradients at and beside Ir. In our tests it moved some heavy elements' by next to nothing, and Bi's in Bi₂Se₃ by over half.", "The gradients are those of the magnetic state, whose order, uneven filling of the orbitals or slight distortion can give a site a gradient or an asymmetry that the structure's symmetry forbids.", "The remaining notes are on the crystal's structure and ground state.", "r²SCAN puts the magnetic metals Cr, Fe and Co too low in energy beside many of their compounds, so one that has been made can seem unstable, most of all where that element is among its competing phases.", "r²SCAN can give a metal moments that are too large, or that the real one lacks, and can choose the wrong order."], "caution": "The crystal's structure or ground state is in some doubt; see the notes after the results.", "values": {"sites": {"Ir1": {"isomer_shift_mm_per_s": 0.63, "quadrupole_splitting_mm_per_s": -0.37, "Vzz_1e21_V_per_m2": -2.4, "asymmetry": 0.11, "Vzz_axis": "at 45° to its shortest bond (to Co)", "contact_hyperfine_field_T": null}, "Ir2": {"isomer_shift_mm_per_s": 0.63, "quadrupole_splitting_mm_per_s": 0.65, "Vzz_1e21_V_per_m2": 4.1, "asymmetry": 0.43, "Vzz_axis": "at 76° to its shortest bond (to Co)", "contact_hyperfine_field_T": null}, "Ir3": {"isomer_shift_mm_per_s": 0.56, "quadrupole_splitting_mm_per_s": 0.4, "Vzz_1e21_V_per_m2": 2.59, "asymmetry": 0.24, "Vzz_axis": "at 83° to its shortest bond (to Co)", "contact_hyperfine_field_T": null}}, "mean_isomer_shift_mm_per_s": 0.61}, "structure": {"cell": {"a": 9.555, "b": 2.666, "c": 6.21, "beta": 104.71}, "sites": [["Co", "2a", 0, 0, 0], ["Co", "2a", 0.0561, 0, 0.6022], ["Co", "2a", 0.3948, 0, 0.2728], ["Ir", "2a", 0.3399, 0, 0.6641], ["Ir", "2a", 0.6668, 0, 0.3276], ["Ir", "2a", 0.7221, 0, 0.9399]], "relaxed_in": "r²SCAN", "starting_structure": "a calculated one from the Alexandria database"}, "ground_state": {"method": "r²SCAN", "program": "dft", "energy_above_hull_meV_per_atom": 28, "magnetic_order": "ferromagnetic"}, "notes_on_the_results": {"notes": ["The parameters are for atoms at rest. Velocities are for the γ ray of 73 keV. The splitting has the sign of eQVzz, for the ground level's tabulated quadrupole moment Q of +751 mb (Stone, IAEA, INDC(NDS)-0833, 2021). A site's number counts its element's sites in the structure's order.", "At Ir1 the calculation gives a contact hyperfine field of −62.4 T, counted as positive along the crystal's net spin moment.", "At Ir2 the calculation gives a contact hyperfine field of −67.5 T, counted as positive along the crystal's net spin moment.", "At Ir3 the calculation gives a contact hyperfine field of −72.5 T, counted as positive along the crystal's net spin moment.", "By Löwdin's projections in the DFT code, Ir1's d orbitals hold 7.97 electrons, and dxy + dx²−y² − (dxz + dyz)/2 − dz² is −0.03, with z along the axis of Vzz; Ir2's d orbitals hold 7.99 electrons, and dxy + dx²−y² − (dxz + dyz)/2 − dz² is +0.09, with z along the axis of Vzz; Ir3's d orbitals hold 7.98 electrons, and dxy + dx²−y² − (dxz + dyz)/2 − dz² is +0.02, with z along the axis of Vzz. These counts move charge from anions to cations, so they compare only between sites with like neighbours, and to about 0.03 electron. A positive imbalance makes Vzz more positive, but uneven p orbitals, which aren't counted, often outweigh it.", "The isomer shift is against Ir metal, from the density at the nucleus by a straight line that is fitted to the measured shifts of 7 sites. So few sites make the known error itself unsure, and five of them are complex ions, which we calculated in salts of our own choice.", "The remaining notes are on the crystal's structure and ground state.", "Another structure of this formula, one from the Materials Project in space group P-6m2, lies 17 meV per atom below the crystal."]}, "run_times": {"this_property": ["r²SCAN single point with electric field gradients (6 atoms, 6,075 k-points, spin-polarised): 6.7 min on 16 vCPUs (Intel Xeon).", "r²SCAN single point with electric field gradients on a coarser k-mesh as a check (6 atoms, 2,700 k-points, spin-polarised): 3.8 min on 16 vCPUs (Intel Xeon).", "r²SCAN single point (6 atoms, 1,152 k-points, spin-polarised): 77 s on 16 vCPUs (AMD EPYC).", "Together these used 3.1 vCPU-hours."]}}